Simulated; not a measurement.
{"formula": "Mg2RhAu", "space_group": "Fm-3m", "property": "relaxed structure and formation energy", "method": {"name": "r²SCAN", "program": "dft", "known_error": "On alloys and other crystals with few anions or none in our tests, it missed measured formation enthalpies by 0.05 eV per atom and volumes by 1.5% on average. Its competing phases and elements may have used any of our builds. Put on one zero, their energies agreed within 0.13 meV per atom in nine of ten, but about one magnetic run in fifty ended in another state."}, "notes": ["A learned potential took the relaxation's first steps, and DFT finished it. No distortion of lower symmetry was looked for, except any that an order of spins or orbitals brings, so the crystal may be unstable against one.", "The values with spin–orbit coupling rest on a further run, with no atom moved. All the others leave it out.", "The hull is built from a list of measured and predicted phases of these elements, in the same method. Most of those were relaxed by a learned potential and then loosely by DFT, which in a few left the potential's cell as it was.", "In our tests the cohesive energies of 22 transition metals missed by 0.4 eV per atom on average, and a compound carries its elements' errors in proportion.", "The states at the Fermi level are averaged over about 0.1 eV.", "The formation energy is relative to hcp Mg, fcc Rh and fcc Au.", "The relaxed crystal is itself among the listed phases, one from the Materials Project."], "caution": "Some of these results are doubtful; see the notes after them.", "structure": {"cell": {"a": 6.324}, "sites": [["Mg", "8c", 0.25, 0.25, 0.25], ["Rh", "4a", 0, 0, 0], ["Au", "4b", 0.5, 0.5, 0.5]], "relaxed_in": "r²SCAN", "before_relaxation": {"source": "a calculated one from the Materials Project", "space_group": "Fm-3m", "cell": {"a": 6.323}, "sites": [["Mg", "8c", 0.25, 0.25, 0.25], ["Rh", "4a", 0, 0, 0], ["Au", "4b", 0.5, 0.5, 0.5]]}}, "values": {"formation_energy_eV_per_atom": -0.558, "energy_above_hull_meV_per_atom": 32, "cohesive_energy_eV_per_atom": 3.63, "band_gap_eV": 0.0, "states_at_fermi_level_per_eV_per_atom": 0.53, "unenhanced_sommerfeld_coefficient_mJ_per_K2_per_mol_of_atoms": 1.25, "density_g_per_cm3": 9.15, "volume_Å3_per_atom": 15.81, "magnetic_order": "none", "formation_energy_with_spin_orbit_eV_per_atom": -0.567, "band_gap_with_spin_orbit_eV": 0.0, "states_at_fermi_level_with_spin_orbit_per_eV_per_atom": 0.54, "dimensions_of_bonding": 3, "is_polar": false, "nearest_neighbours_Å": {"Mg–Au": 2.74, "Mg–Rh": 2.74}, "neighbours": {"Mg": "4 Au at 2.74 Å, 4 Rh at 2.74 Å and 6 Mg at 3.16 Å", "Rh": "8 Mg at 2.74 Å and 6 Au at 3.16 Å", "Au": "8 Mg at 2.74 Å and 6 Rh at 3.16 Å"}, "lowest_mixture_of_other_formulas": [{"formula": "Mg3Rh2Au", "space_group": "Cmmm", "share_of_atoms": 0.75, "formation_energy_eV_per_atom": -0.576, "structure_is_from": "Alexandria"}, {"formula": "MgAu", "space_group": "Pm-3m", "share_of_atoms": 0.25, "formation_energy_eV_per_atom": -0.61, "structure_is_from": "the Materials Project"}], "energy_above_that_mixture_meV_per_atom": 26}, "notes_on_the_results": {"notes": ["In a separate calculation of its elastic constants at 0 K, a strain lowered the structure's energy, so it came out mechanically unstable. These values are for it undistorted.", "The crystal lies 32 meV per atom above another structure of this formula, one from OQMD in space group P4/mmm. That structure has a formation energy of −0.590 eV per atom and 15.9 Å³ per atom, and is listed with 4 atoms in its primitive cell. On its own mesh of k-points, that structure's gap is zero in r²SCAN.", "No lower state came from starting with parallel or opposed spins. The first, coarse run had moments, which died in the relaxation."]}, "run_times": {"relaxation_and_ground_state": ["The learned potential PET-MAD, first guess at the structure, which DFT may not use (4 atoms): 11 s on 4 vCPUs (Intel Xeon).", "r²SCAN single point, 7 runs: from 4 s (4 atoms, 5×5×5 k-mesh, spin-polarised) to 12 s (8 atoms, 256 k-points, spin-polarised, light settings) on 4 vCPUs (AMD EPYC), summing to 50 s.", "r²SCAN relaxation, 3 runs (4 atoms, 4 steps): from 11 s (9×9×9 k-mesh, spin-polarised) to 13 s (15×15×15 k-mesh) on 4 vCPUs (AMD EPYC), summing to 36 s.", "r²SCAN single point with band energies (4 atoms, 9×9×9 k-mesh, bands at 132 k-points): 6 s on 4 vCPUs (AMD EPYC).", "r²SCAN single point with density of states (4 atoms, 13×13×13 k-mesh): 8 s on 4 vCPUs (AMD EPYC).", "r²SCAN+SOC single point with density of states (4 atoms, 13×13×13 k-mesh): 13 s on 16 vCPUs (AMD EPYC).", "Together these used 11 vCPU-minutes."]}}